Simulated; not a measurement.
{"formula": "Al2GeO4F2", "space_group": "Pnma", "property": "point defect", "of": {"defect": "interstitial H"}, "method": {"name": "r²SCAN supercell at one k-point, searched from several starting structures in PBEsol, relaxed in VASP, given its energies by single points in our DFT code, corrected for its size, and set against HSE06's band edges", "program": "VASP 6.6.1 for the supercells' structures, with our DFT code for their energies, our DFT code for the band edges and the permittivity, and pydefect 0.10.1 for the correction", "known_error": "Hydrogen's levels were 0.07 eV from measured ones on average in eight semiconductors, though in wide gaps it came out deep where a shallow state is also seen; formation energies were 0.5 eV off for Schottky and Frenkel pairs, nearly all in halides, and a like calculation of neutral oxygen vacancies was 0.8 eV off. All those tests but the oxygen vacancies' had VASP's energies for the supercells, and not our DFT code's. The cells weren't relaxed again in our DFT code, which would usually change the energies only slightly."}, "notes": ["Charges from +1 to −1 were calculated, in a supercell of 72 atoms whose images lie 9.5 Å apart. There, at one mean-value k-point, away from Γ, VASP relaxed eleven defect structures with PBEsol, and then, with r²SCAN, the best at each charge that the defect held. A relaxation stops, often at its first step in the second functional, once it is predicted to gain under 4 meV more in the first or 8 meV in the second, and that gain is counted. One that runs out of steps may have up to 50 meV left. The size correction (after Kumagai and Oba) uses a static permittivity of 6.6 to 7.0 by axis.", "Only its likeliest places were calculated, so a lower one may have been missed. Only the nearest neighbours are listed, so longer bonds may be left out. HSE06 often makes so wide a gap too narrow, by a few tenths of an eV or, in the widest, by over 2 eV, so levels may lie further from one edge or both than is given, and one just inside the true gap may be missed. The edges' error also passes into the formation energies of charged states, and of those with a shallow or localised carrier.", "The remaining notes are on the crystal's structure and ground state.", "The gap in r²SCAN is typically 20 to 30% too narrow, by our tests."], "values": {"host_band_gap_eV": 6.47, "stable_charges": [1, -1], "transition_levels": [{"charges": "+1/-1", "above_valence_band_eV": 4.98, "below_conduction_band_eV": 1.49}], "formation_energy_with_fermi_level_at_valence_band_top_eV": {"+1": -2.24, "0": 3.47, "-1": 7.72}, "formation_energy_with_fermi_level_in_mid_gap_eV": 1.0, "growth_for_these_energies": {"favours_the_defect": "most", "chemical_potentials_from_elements_at_0_K_eV": {"H": -0.71}, "in_equilibrium_with": ["H₂ gas at 1000 K and 1 bar"]}}, "structure": {"cell": {"a": 8.988, "b": 8.529, "c": 4.758}, "sites": [["Al", "8d", 0.131, 0.082, 0.093], ["Ge", "4c", 0.4399, 0.25, 0.9003], ["O", "4c", 0.0345, 0.25, 0.2786], ["O", "4c", 0.2462, 0.25, 0.9563], ["O", "8d", 0.0088, 0.5838, 0.2063], ["F", "8d", 0.249, 0.5534, 0.8959]], "relaxed_in": "r²SCAN", "starting_structure": "a measured one from the Crystallography Open Database"}, "ground_state": {"method": "r²SCAN", "program": "our DFT code", "energy_above_hull_meV_per_atom": 0, "magnetic_order": "none"}, "notes_on_the_results": {"notes": ["Aligned by the mean electrostatic potential, HSE06's valence-band top lies 0.92 eV below r²SCAN's, and its conduction-band bottom 0.30 eV above r²SCAN's, whose gap is 5.25 eV with the supercell's settings. Unless it is said below, a deep level stays put while those edges move, so its depth changes by that edge's shift.", "The formation energies and levels are from single points in our DFT code with r²SCAN, at the same k-point, on the structures that VASP relaxed: the perfect cell's and the defect's at charges of +1, 0 and −1. The elements' energies are our DFT code's too, as the chemical potentials are. The structures, the spins and the orbitals that decide which states count are VASP's. So are r²SCAN's own gap and band edges above.", "The level (+1/−1) takes more than one electron at once (negative U), and there the charge 0 lies 0.73 eV higher.", "At a charge of +1, it has 1 O at 0.99 Å. At a charge of −1, it has 1 Ge at 1.52 Å.", "H₂ is taken as no richer than at 1000 K and 1 bar, and all else is at 0 K. Steam and hydrogen's other gaseous compounds are counted only as solids at 0 K, so in a crystal that hydrogen reduces easily the true formation energy is higher. With the Fermi level less than 2.24 eV above the valence-band top its energy is below zero, so it would form until it had pushed the Fermi level back."]}, "run_times": {"this_property": ["Our DFT code, r²SCAN single point (36 atoms, 24 k-points): 13 s on 4 vCPUs (AMD EPYC).", "Our DFT code, HSE06 single point (36 atoms, 16 k-points): 64 s on 16 vCPUs (AMD EPYC).", "Our DFT code, r²SCAN single point with band energies (36 atoms, 54 k-points, bands at 4 k-points): 11 s on 16 vCPUs (AMD EPYC).", "Our DFT code, r²SCAN DFPT Γ-point phonons, permittivity and Born charges with their ground state (36 atoms, 24 k-points, further k-points of its own for the field's response): 81 s on 16 vCPUs (AMD EPYC).", "pydefect, finite-size charge corrections, 11 runs: 2 s each on 4 vCPUs (AMD EPYC), summing to 22 s.", "Our DFT code, r²SCAN single point, 4 runs (1 k-point): from 19 s (73 atoms, charged cell) to 50 s (72 atoms) on 4 vCPUs (Intel Xeon), summing to 2.5 min.", "Its runs, timed or not, include those on the perfect crystal, and any on an element, but not those behind its hull of competing phases."]}}